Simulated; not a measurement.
{"molecule": "TaO2I", "what": "The cross section and rate for the ionisation of iododioxotantalum by electrons, with its polarisability, in the gas", "formula": "IO2Ta", "about": "Each species is calculated as one molecule in vacuum, in its lowest form found. Molecules are chosen to fill series, and some have never been made.", "series": ["The ions of MO2I, in the gas", "The ions of TaO2X, in the gas", "The ions of TaOₙI, in the gas"], "method": {"structure": "The lowest form found of the neutral, a singlet, from starts that the learned potential OrbMol-v2 proposed. It was relaxed in ωB97X-D3(BJ), in PySCF.", "cross_section": "The binary-encounter-Bethe (BEB) model of Kim and Rudd (Phys. Rev. A 50, 3954), a formula with no fitted constant, on the binding and kinetic energies of Hartree–Fock orbitals from PySCF 2.15.1. Those are in def2-TZVP. The level with the largest share (93%) of the orbital that ωB97X-D3(BJ)'s ion lacks is moved to ωB97M-V's vertical ionisation energy, as is any that lies above that, and the others keep Hartree–Fock's energies, which are often too deep. The rates depend strongly on those levels, so they're rougher than the peak. It's the total over all the ions that a collision gives, but leaves out excitation followed by autoionisation. Orbitals of like energies are listed together. Atoms beyond Ne have that basis uncontracted, and SBKJC core potentials, after Huo and Kim (Chem. Phys. Lett. 319, 576). Ionisation from those cores is left out.", "on_G₀W₀'s_levels": "The same sum, on ωB97X-D3(BJ)'s orbitals in that basis, with their binding energies from PySCF's G₀W₀ (density-fitted, by analytic continuation), and with no level moved. Each estimates a band of the photoelectron spectrum, without spin–orbit coupling, though beyond about 20 eV a real band often breaks up into satellites. Levels that DFT puts deeper than 40 eV only keep DFT's energies, and are marked so. A level's make-up is Löwdin's, in the free atoms' orbitals.", "dipole_and_polarisability": "ωB97M-V without its VV10 term, in PySCF, with all electrons in x2c-TZVPPall and diffuse functions. The polarisability is the electronic part alone, from the dipole in small static fields."}, "checks_against_measurements": ["On 1 measured peak cross section of a transition metal's compound, BEB on Hartree–Fock's levels is off by 0.30 Å² (2.0%), but that is too few to judge. BEB on G₀W₀'s levels is off by 9.7%.", "The rates, and the cross sections away from the peak, aren't checked.", "On 23 measured first photoelectron bands of transition metals' compounds (mostly closed shells), G₀W₀ is off by a mean of 0.25 eV (2.6%) and at most 0.7 eV, which passes the limit of 5% that was set beforehand. Their deeper levels aren't checked.", "On 16 measured polarisabilities (of hydrides, halides, three metallocenes and OsO4), ωB97M-V is off by a mean of 0.31 Å³ (3.6%), which passes the limit of 6% that was set beforehand, as do its trends. It had no case like this one, so this counts as unchecked."], "vertical_ionisation_energy_eV": {"ωB97M-V": 10.2, "PBE0-D3(BJ)": 10.03, "r²SCAN-D4": 9.81, "B2GP-PLYP-D3(BJ)": 10.07, "CCSD(T)": 10.12}, "Hartree–Fock_orbitals_[binding_eV,kinetic_eV,electrons]": [[10.8, 16.7, 2, "moved to the ionisation energy"], [11.0, 15.4, 2], [12.4, 23.7, 2], [12.5, 60.8, 2], [13.4, 50.0, 2], [13.9, 50.7, 4], [15.0, 60.5, 2], [15.5, 53.9, 2], [24.8, 11.0, 2], [33.0, 81.2, 4], [52.2, 46.2, 6], [90.6, 35.8, 2], [559.4, 794.6, 4]], "BEB_cross_section_Å²": {"12 eV": 0.466, "15 eV": 1.95, "20 eV": 4.75, "30 eV": 8.19, "50 eV": 10.8, "70 eV": 11.3, "100 eV": 11.0, "200 eV": 8.8, "500 eV": 5.23, "1000 eV": 3.19}, "its_peak": {"eV": 73, "Å²": 11.3}, "BEB_rate_coefficient_for_Maxwellian_electrons_m³_per_s": {"kT = 2 eV": {"value": 2.9e-16, "with_the_methods'_highest_and_lowest_ionisation_energies": [2.9e-16, 3.3e-16]}, "kT = 3 eV": {"value": 2.5e-15, "with_the_methods'_highest_and_lowest_ionisation_energies": [2.5e-15, 2.7e-15]}, "kT = 5 eV": {"value": 1.7e-14, "with_the_methods'_highest_and_lowest_ionisation_energies": [1.7e-14, 1.7e-14]}, "kT = 10 eV": {"value": 8.3e-14, "with_the_methods'_highest_and_lowest_ionisation_energies": [8.3e-14, 8.6e-14]}}, "on_G₀W₀'s_levels": {"G₀W₀_levels_[binding_eV,kinetic_eV,electrons,make-up]": [[10.3, 22.9, 2, "81% I 5p"], [10.5, 19.8, 2, "84% I 5p"], [10.9, 59.7, 2, "88% O 2p"], [11.6, 28.7, 2, "59% I 5p, 27% O 2p"], [12.2, 58.2, 2, "74% O 2p"], [12.6, 40.8, 2, "47% O 2p, 25% I 5p"], [12.8, 50.6, 2, "65% O 2p, 32% Ta 5d"], [13.1, 58.6, 2, "66% O 2p, 22% Ta 5d"], [13.5, 52.2, 2, "68% O 2p, 28% Ta 5d"], [21.3, 11.3, 2, "91% I 5s"], [27.6, 82.7, 4, "81% O 2s"], [46.9, 46.1, 6, "95% Ta 5p", "DFT's"], [81.0, 36.3, 2, "97% Ta 5s", "DFT's"], [522.9, 793.9, 4, "100% O 1s", "DFT's"]], "BEB_cross_section_Å²": {"12 eV": 0.599, "15 eV": 2.61, "20 eV": 5.67, "30 eV": 9.46, "50 eV": 12.3, "70 eV": 12.9, "100 eV": 12.5, "200 eV": 9.93, "500 eV": 5.87, "1000 eV": 3.57}, "its_peak": {"eV": 72, "Å²": 12.9}, "BEB_rate_coefficient_for_Maxwellian_electrons_m³_per_s": {"kT = 2 eV": 3.8e-16, "kT = 3 eV": 3.2e-15, "kT = 5 eV": 2e-14, "kT = 10 eV": 9.8e-14}, "agreement": "Its first level, at 10.31 eV, is within 1% of ωB97M-V's vertical ionisation energy without its spin–orbit shift. Its peak is 14% above that on Hartree–Fock's levels, and its rate at kT = 3 eV is 25% above theirs."}, "in_ωB97M-V": {"dipole_moment_D": 4.87, "mean_polarisability_Å³": 11.4}, "atoms_in_ωB97X-D3(BJ)_Å": "Ta 0.000 0.000 0.000; O 1.244 -0.882 -0.797; O 0.486 1.650 0.057; I -0.569 -0.972 2.391", "run_times": ["ωB97X-D3(BJ) relaxations of a neutral species, with its vibrations, and its single points in four functionals and with spin–orbit coupling, and its ions at that structure, its Hartree–Fock orbitals and its dipole in small fields, in PySCF (4 atoms): 681 s on 8 vCPUs (AMD EPYC).", "ωB97X-D3(BJ) single points of a neutral and its cation, with the neutral's Hartree–Fock orbitals and G0W0 levels, in PySCF (4 atoms): 47 s on 4 vCPUs (AMD EPYC)."]}